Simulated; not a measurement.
{"material": "TaNi₂Ga on ZnTe(110)", "family": "metallic compounds on III–V and II–VI semiconductors", "design": {"semiconductor": "ZnTe", "face": "(110)", "contact": "TaNi2Ga"}, "name": "TaNi₂Ga on ZnTe(110)", "semiconductor": "ZnTe", "semiconductor_face": "(110)", "contact": "TaNi2Ga", "contact_structure": "relaxed from COD 1522471", "contact_space_group": "Fm-3m", "spin": "none, so any magnetic order is left out", "terminating_element": null, "segregated_element": null, "method": "Periodic cells of alternating semiconductor and contact, each with two interfaces and its own orientation of the contact, which takes the strain. The learned potential PET-MAD chose each cell's endings and arrangement. Our DFT code then relaxed all but the semiconductor's middle in r²SCAN (PAW, 480 eV). A barrier joins r²SCAN's Fermi level to the bulk's HSE06 band edges through the electrostatic potential in that middle, with spin–orbit coupling in the valence edge. It and the interface energy are means of the cell's two interfaces. The interface energy is against the bulk semiconductor and the strained contact, whose strain energy is the learned potential's, at the chemical potentials given, and against the pure element for any added atoms. A relaxation has settled once its forces are under 0.12 eV/Å and the next step promises under 0.03 eV, or once they are under 0.35 eV/Å and two steps have gained under 0.03 eV.", "check_against_measurements": {"summary": "This method failed its comparison with measurements on such contacts. Against 47 published barriers of cleanly laid contacts on III–V crystals, nearly all pure metals and two on an antimony-covered face, it was 0.30 eV off (root mean square), and 0.19 eV too low on average. The difference between two contacts on one crystal was 0.22 eV off, which is worse than the 0.17 eV of predicting none, though the difference between two semiconductors under one metal did beat that. These compounds, the ordered alloys and interface energies are unchecked. So these values are this method's, and aren't known to be a real contact's.", "properties": {}}, "notes": ["every interface is clean and at 0 K; the search lets the outer 3 to 4 Å of each crystal mix, which for a reactive metal can take up most or all of the contact, as that may be only 11 Å thick", "the search is short and can miss the lowest arrangement, and the barriers have no image lowering or band bending", "the k-mesh is shifted to leave out the zone's centre, so states at a band's very edge aren't sampled; a negative barrier means that the Fermi level lies in the band, and its size is rough", "VASP supplied the band edges' small steps from the k-mesh to the true extrema, and the spin–orbit shift", "the comparison with measurements above has no II–VI crystal; in a separate one, electron barriers on ZnS, ZnTe and CdTe were nearly 0.4 eV too low"], "caution": "Some of these results are doubtful; see the notes after them.", "electron_barrier_eV": 0.95, "hole_barrier_eV": 1.0, "hse06_band_gap_eV": 1.96, "interface_energy_J_per_m2": 1.1, "values_are": "means over the cells", "cells_without_a_result": 0, "barrier_standard_error_eV": 0.14, "barrier_standard_error_is": "from these cells' scatter", "chemical_potentials_against_the_elements_eV": {"Zn": -0.57, "Te": -0.57, "Ta": -0.49, "Ni": -0.25, "Ga": -0.49}, "cells": [{"contact_face": "(110)", "contact_strains_percent": [3.2, 3.2], "area_angstrom2": 52.9, "formula": "Ga14Ni28Ta14Te24Zn21", "electron_barrier_eV": 1.32, "hole_barrier_eV": 0.64, "interface_energy_J_per_m2": 0.83, "rough_electron_barriers_at_the_semiconductors_upper_and_lower_faces_from_the_field_in_its_middle_eV": [1.74, 0.89], "k_mesh": [4, 4, 1], "largest_force_eV_per_angstrom": 0.112, "relaxation_settled": true, "thickest_mixed_layer_angstrom": 0.0, "contact_atoms": 56, "contact_atoms_over_3.6_angstrom_from_the_semiconductors": 42, "structure_from_the_learned_potential": {"lattice_angstrom": [[4.324, 6.115, 0.0], [-4.324, 6.115, 0.0], [1.848, 2.977, 39.74]], "species": ["Ta", "Ta", "Ga", "Ga", "Ni", "Ni", "Ni", "Ni", "Ga", "Ni", "Ni", "Ga", "Ni", "Ni", "Ta", "Ta", "Zn", "Te", "Te", "Te", "Te", "Zn", "Zn", "Zn", "Te", "Zn", "Te", "Te", "Te", "Zn", "Zn", "Te", "Te", "Zn", "Zn", "Te", "Te", "Zn", "Zn", "Te", "Te", "Zn", "Zn", "Te", "Te", "Zn", "Zn", "Te", "Te", "Zn", "Zn", "Te", "Te", "Zn", "Zn", "Zn", "Zn", "Te", "Te", "Te", "Te", "Ta", "Ta", "Ni", "Ni", "Ni", "Ni", "Ga", "Ga", "Ni", "Ni", "Ni", "Ni", "Ga", "Ga", "Ta", "Ta", "Ni", "Ni", "Ga", "Ga", "Ta", "Ta", "Ni", "Ni", "Ni", "Ni", "Ga", "Ga", "Ta", "Ta", "Ni", "Ni", "Ni", "Ni", "Ga", "Ga", "Ta", "Ta", "Ni", "Ni"], "cartesian_positions_angstrom": [[2.458, 4.774, -16.041], [-1.884, 4.773, -15.998], [-1.806, 7.802, -15.854], [2.517, 7.863, -15.837], [0.403, 3.073, -15.891], [0.407, 6.47, -15.891], [0.388, 9.19, -15.84], [-3.94, 6.467, -15.832], [0.382, 4.765, -14.082], [2.489, 6.188, -14.021], [-1.823, 9.456, -14.026], [0.255, 10.878, -13.951], [-1.953, 6.164, -13.937], [-1.91, 3.411, -13.885], [0.286, 7.809, -13.787], [0.262, 1.745, -13.784], [-1.091, 4.908, -12.051], [-1.916, 7.905, -11.93], [2.405, 7.776, -11.913], [0.074, 10.85, -9.915], [0.001, 4.592, -9.71], [-2.017, 9.353, -9.567], [2.094, 9.269, -9.474], [0.022, 12.146, -7.622], [-2.187, 7.661, -7.576], [-0.04, 6.16, -7.52], [2.173, 7.577, -7.526], [0.0, 10.701, -5.405], [0.0, 4.586, -5.405], [2.162, 3.057, -5.405], [-2.162, 3.057, -5.405], [-2.162, 7.643, -3.243], [2.162, 7.643, -3.243], [-4.324, 6.115, -3.243], [0.0, 6.115, -3.243], [0.0, 10.701, -1.081], [0.0, 4.586, -1.081], [-2.162, 9.172, -1.081], [-2.162, 3.057, -1.081], [-2.162, 7.643, 1.081], [2.162, 7.643, 1.081], [-4.324, 6.115, 1.081], [0.0, 6.115, 1.081], [0.0, 10.701, 3.243], [0.0, 4.586, 3.243], [-2.162, 9.172, 3.243], [-2.162, 3.057, 3.243], [-2.162, 7.643, 5.405], [2.162, 7.643, 5.405], [-4.324, 6.115, 5.405], [0.0, 6.115, 5.405], [0.003, 4.558, 7.53], [-0.001, 10.672, 7.53], [-2.161, 9.125, 7.628], [2.163, 9.127, 7.627], [0.001, 6.379, 9.399], [0.003, 0.263, 9.399], [-2.161, 7.753, 9.88], [2.163, 7.75, 9.876], [-0.011, 4.699, 11.787], [-0.01, 10.81, 11.787], [2.154, 4.69, 13.599], [-2.17, 4.693, 13.6], [-0.024, 9.15, 13.827], [-0.02, 6.34, 13.824], [-0.026, 3.036, 13.824], [-0.022, 0.224, 13.823], [2.135, 7.746, 13.786], [-2.187, 7.747, 13.788], [2.25, 6.053, 15.675], [-2.075, 6.055, 15.677], [2.248, 3.326, 15.677], [-2.076, 3.327, 15.674], [0.049, 10.803, 15.689], [0.048, 4.689, 15.688], [-0.03, 1.634, 15.824], [-0.028, 7.748, 15.83], [-0.27, 3.283, 17.782], [-0.274, 9.394, 17.776], [2.055, 7.746, 17.662], [-2.282, 7.747, 17.661], [1.957, 4.69, 17.856], [-2.367, 4.69, 17.858], [-0.276, 6.1, 17.774], [-4.596, 6.099, 17.779], [2.226, 6.399, 19.772], [-2.1, 6.411, 19.771], [-0.128, 4.701, 19.78], [-0.128, 10.798, 19.779], [0.017, 1.633, 19.812], [0.021, 7.746, 19.796], [-2.096, 2.979, 19.77], [-2.096, 9.085, 19.773], [-0.273, 3.312, 21.797], [-0.263, 9.406, 21.808], [2.051, 7.749, 21.885], [-2.246, 7.749, 21.896], [1.952, 4.682, 21.7], [-2.37, 4.698, 21.695], [-0.266, 6.085, 21.82], [-4.601, 6.07, 21.8]]}, "structure_relaxed_in_r2scan": {"lattice_angstrom": [[4.324, 6.115, 0.0], [-4.324, 6.115, 0.0], [1.808, 2.944, 39.797]], "species": ["Ta", "Ta", "Ga", "Ga", "Ni", "Ni", "Ni", "Ni", "Ga", "Ni", "Ni", "Ga", "Ni", "Ni", "Ta", "Ta", "Zn", "Te", "Te", "Te", "Te", "Zn", "Zn", "Zn", "Te", "Zn", "Te", "Te", "Te", "Zn", "Zn", "Te", "Te", "Zn", "Zn", "Te", "Te", "Zn", "Zn", "Te", "Te", "Zn", "Zn", "Te", "Te", "Zn", "Zn", "Te", "Te", "Zn", "Zn", "Te", "Te", "Zn", "Zn", "Zn", "Zn", "Te", "Te", "Te", "Te", "Ta", "Ta", "Ni", "Ni", "Ni", "Ni", "Ga", "Ga", "Ni", "Ni", "Ni", "Ni", "Ga", "Ga", "Ta", "Ta", "Ni", "Ni", "Ga", "Ga", "Ta", "Ta", "Ni", "Ni", "Ni", "Ni", "Ga", "Ga", "Ta", "Ta", "Ni", "Ni", "Ni", "Ni", "Ga", "Ga", "Ta", "Ta", "Ni", "Ni"], "cartesian_positions_angstrom": [[2.468, 4.811, -16.026], [-1.875, 4.809, -15.975], [-1.815, 7.836, -15.896], [2.507, 7.896, -15.878], [0.388, 3.16, -15.906], [0.388, 6.454, -15.915], [0.375, 9.261, -15.835], [-3.958, 6.467, -15.835], [0.426, 4.804, -14.081], [2.54, 6.227, -14.031], [-1.776, 9.472, -14.039], [0.292, 10.915, -13.947], [-1.894, 6.2, -13.936], [-1.863, 3.443, -13.884], [0.311, 7.834, -13.826], [0.283, 1.801, -13.822], [-1.091, 4.933, -12.059], [-1.902, 7.927, -11.957], [2.423, 7.825, -11.938], [0.069, 10.827, -9.907], [-0.015, 4.574, -9.707], [-2.025, 9.331, -9.573], [2.088, 9.244, -9.465], [0.019, 12.123, -7.634], [-2.195, 7.655, -7.567], [-0.052, 6.15, -7.532], [2.166, 7.561, -7.51], [0.0, 10.701, -5.405], [0.0, 4.586, -5.405], [2.162, 3.057, -5.405], [-2.162, 3.057, -5.405], [-2.162, 7.643, -3.243], [2.162, 7.643, -3.243], [-4.324, 6.115, -3.243], [0.0, 6.115, -3.243], [0.0, 10.701, -1.081], [0.0, 4.586, -1.081], [-2.162, 9.172, -1.081], [-2.162, 3.057, -1.081], [-2.162, 7.643, 1.081], [2.162, 7.643, 1.081], [-4.324, 6.115, 1.081], [0.0, 6.115, 1.081], [0.0, 10.701, 3.243], [0.0, 4.586, 3.243], [-2.162, 9.172, 3.243], [-2.162, 3.057, 3.243], [-2.162, 7.643, 5.405], [2.162, 7.643, 5.405], [-4.324, 6.115, 5.405], [0.0, 6.115, 5.405], [0.003, 4.555, 7.523], [0.004, 10.669, 7.523], [-2.158, 9.124, 7.63], [2.165, 9.122, 7.63], [0.007, 6.383, 9.383], [0.006, 0.268, 9.384], [-2.156, 7.749, 9.861], [2.168, 7.75, 9.863], [-0.006, 4.7, 11.811], [-0.006, 10.814, 11.811], [2.164, 4.706, 13.625], [-2.159, 4.701, 13.624], [0.022, 9.16, 13.848], [0.023, 6.328, 13.847], [0.025, 3.046, 13.847], [0.026, 0.212, 13.846], [2.162, 7.751, 13.764], [-2.161, 7.751, 13.76], [2.172, 6.102, 15.666], [-2.153, 6.102, 15.66], [2.172, 3.289, 15.661], [-2.15, 3.29, 15.667], [-0.013, 10.81, 15.719], [-0.013, 4.691, 15.718], [-0.056, 1.641, 15.804], [-0.059, 7.756, 15.807], [-0.264, 3.237, 17.791], [-0.261, 9.363, 17.777], [2.02, 7.753, 17.711], [-2.309, 7.755, 17.71], [1.989, 4.692, 17.844], [-2.334, 4.698, 17.843], [-0.262, 6.146, 17.775], [-4.588, 6.158, 17.79], [2.2, 6.344, 19.808], [-2.115, 6.364, 19.8], [-0.099, 4.707, 19.803], [-0.1, 10.8, 19.802], [-0.02, 1.638, 19.824], [-0.01, 7.75, 19.792], [-2.125, 3.044, 19.808], [-2.111, 9.14, 19.804], [-0.259, 3.286, 21.832], [-0.238, 9.34, 21.842], [2.024, 7.753, 21.884], [-2.288, 7.753, 21.9], [1.991, 4.674, 21.767], [-2.334, 4.718, 21.762], [-0.241, 6.164, 21.85], [-4.586, 6.116, 21.828]]}}, {"contact_face": "(100)", "contact_strains_percent": [3.2, -2.7], "area_angstrom2": 105.8, "formula": "Ga24Ni60Ta24Te56Zn56", "electron_barrier_eV": 0.64, "hole_barrier_eV": 1.32, "interface_energy_J_per_m2": 1.23, "rough_electron_barriers_at_the_semiconductors_upper_and_lower_faces_from_the_field_in_its_middle_eV": [0.76, 0.51], "k_mesh": [4, 2, 1], "largest_force_eV_per_angstrom": 0.079, "relaxation_settled": true, "thickest_mixed_layer_angstrom": 0.0, "contact_atoms": 108, "contact_atoms_over_3.6_angstrom_from_the_semiconductors": 68, "structure_from_the_learned_potential": {"lattice_angstrom": [[0.0, 6.115, 0.0], [-17.295, 0.0, 0.0], [7.179, 0.037, 43.591]], "species": ["Ni", "Ni", "Ni", "Ni", "Ni", "Ni", "Ni", "Ni", "Ni", "Ni", "Ni", "Ni", "Ga", "Ga", "Ta", "Ta", "Ta", "Ta", "Ta", "Ta", "Ga", "Ga", "Ga", "Ga", "Ni", "Ni", "Ni", "Ni", "Ni", "Ni", "Ni", "Ni", "Ni", "Ni", "Ni", "Ni", "Zn", "Zn", "Te", "Zn", "Zn", "Te", "Te", "Te", "Te", "Te", "Zn", "Te", "Te", "Zn", "Zn", "Zn", "Te", "Zn", "Zn", "Te", "Te", "Te", "Zn", "Zn", "Te", "Te", "Zn", "Te", "Te", "Zn", "Zn", "Zn", "Te", "Te", "Te", "Te", "Zn", "Zn", "Zn", "Zn", "Te", "Te", "Te", "Te", "Zn", "Zn", "Zn", "Zn", "Te", "Te", "Te", "Te", "Zn", "Zn", "Zn", "Zn", "Te", "Te", "Te", "Te", "Zn", "Zn", "Zn", "Zn", "Te", "Te", "Te", "Te", "Zn", "Zn", "Zn", "Zn", "Te", "Te", "Te", "Te", "Zn", "Zn", "Zn", "Zn", "Zn", "Zn", "Te", "Te", "Te", "Zn", "Zn", "Te", "Te", "Te", "Zn", "Zn", "Zn", "Te", "Te", "Zn", "Zn", "Zn", "Te", "Zn", "Zn", "Te", "Te", "Te", "Te", "Te", "Te", "Te", "Zn", "Zn", "Zn", "Zn", "Ni", "Ni", "Ni", "Ni", "Ni", "Ni", "Ni", "Ni", "Ni", "Ni", "Ni", "Ni", "Ga", "Ga", "Ta", "Ta", "Ga", "Ta", "Ta", "Ta", "Ta", "Ga", "Ga", "Ga", "Ni", "Ni", "Ni", "Ni", "Ni", "Ni", "Ni", "Ni", "Ni", "Ni", "Ni", "Ni", "Ta", "Ta", "Ta", "Ta", "Ta", "Ta", "Ga", "Ga", "Ga", "Ga", "Ga", "Ga", "Ni", "Ni", "Ni", "Ni", "Ni", "Ni", "Ni", "Ni", "Ni", "Ni", "Ni", "Ni", "Ta", "Ta", "Ta", "Ta", "Ta", "Ta", "Ga", "Ga", "Ga", "Ga", "Ga", "Ga"], "cartesian_positions_angstrom": [[-4.213, 0.364, -19.034], [-13.04, 0.358, -19.014], [-15.772, 0.36, -19.061], [-1.496, 0.36, -19.06], [-13.012, 3.714, -18.742], [-4.249, 3.722, -18.751], [-15.806, 3.73, -18.794], [-1.459, 3.726, -18.791], [-9.969, 0.359, -18.977], [-7.267, 0.372, -18.995], [-7.225, 3.72, -18.698], [-10.011, 3.719, -18.695], [-5.721, 2.002, -17.499], [-11.533, 2.0, -17.489], [-8.621, 1.988, -17.414], [-17.279, 5.204, -17.402], [-2.828, 1.983, -17.443], [-14.436, 1.982, -17.438], [-5.709, 5.207, -17.345], [-11.54, 5.196, -17.344], [-14.408, 5.175, -17.223], [-2.852, 5.179, -17.223], [-17.277, 2.02, -17.508], [-8.618, 5.181, -17.164], [-1.363, 3.505, -16.127], [-10.197, 3.503, -16.056], [-15.897, 3.506, -16.123], [-7.048, 3.51, -16.05], [-1.327, 0.632, -15.977], [-10.198, 0.644, -15.898], [-7.047, 0.642, -15.888], [-15.932, 0.624, -15.972], [-4.308, 3.473, -16.056], [-12.953, 3.471, -16.056], [-12.96, 0.668, -15.914], [-4.306, 0.679, -15.908], [-2.753, 2.176, -14.591], [-14.504, 2.171, -14.591], [-8.626, 2.198, -14.511], [-11.682, 2.137, -14.436], [-5.579, 2.148, -14.423], [-11.639, 5.07, -14.392], [-5.584, 5.072, -14.373], [-17.281, 4.947, -14.45], [-2.169, 1.501, -12.016], [-15.137, 1.52, -12.013], [-17.296, 6.101, -11.969], [-10.928, 1.689, -11.821], [-6.353, 1.686, -11.81], [-8.641, 0.48, -11.467], [-4.33, 0.071, -11.674], [-12.981, 0.137, -11.579], [-17.299, 4.562, -9.83], [-2.125, 2.987, -9.787], [-15.18, 2.996, -9.776], [-8.644, 4.636, -9.737], [-4.255, 4.557, -9.684], [-13.039, 4.553, -9.666], [-6.447, 3.157, -9.611], [-10.835, 3.16, -9.618], [-15.168, 1.523, -7.595], [-2.131, 1.526, -7.596], [-17.298, 6.059, -7.59], [-6.476, 1.526, -7.563], [-10.814, 1.528, -7.567], [-8.644, 6.13, -7.519], [-4.288, 0.019, -7.525], [-13.002, 0.025, -7.516], [-12.971, 4.586, -5.405], [-8.647, 4.586, -5.405], [-4.324, 4.586, -5.405], [0.0, 4.586, -5.405], [-10.809, 3.057, -5.405], [-6.486, 3.057, -5.405], [-2.162, 3.057, -5.405], [-15.133, 3.057, -5.405], [-10.809, 1.529, -3.243], [-6.486, 1.529, -3.243], [-2.162, 1.529, -3.243], [-15.133, 1.529, -3.243], [-8.647, 0.0, -3.243], [-4.324, 0.0, -3.243], [0.0, 0.0, -3.243], [-12.971, 0.0, -3.243], [-8.647, 4.586, -1.081], [-4.324, 4.586, -1.081], [0.0, 4.586, -1.081], [-12.971, 4.586, -1.081], [-6.486, 3.057, -1.081], [-2.162, 3.057, -1.081], [-15.133, 3.057, -1.081], [-10.809, 3.057, -1.081], [-6.486, 1.529, 1.081], [-2.162, 1.529, 1.081], [-15.133, 1.529, 1.081], [-10.809, 1.529, 1.081], [-4.324, 0.0, 1.081], [0.0, 0.0, 1.081], [-12.971, 0.0, 1.081], [-8.647, 0.0, 1.081], [-4.324, 4.586, 3.243], [0.0, 4.586, 3.243], [-12.971, 4.586, 3.243], [-8.647, 4.586, 3.243], [-2.162, 3.057, 3.243], [-15.133, 3.057, 3.243], [-10.809, 3.057, 3.243], [-6.486, 3.057, 3.243], [-2.162, 1.529, 5.405], [-15.133, 1.529, 5.405], [-10.809, 1.529, 5.405], [-6.486, 1.529, 5.405], [0.0, 0.0, 5.405], [-12.971, 0.0, 5.405], [-8.647, 0.0, 5.405], [-4.324, 0.0, 5.405], [-2.145, 3.084, 7.508], [-6.498, 3.084, 7.508], [-4.322, 4.577, 7.554], [-17.269, 4.578, 7.576], [-8.671, 4.578, 7.577], [-15.107, 3.036, 7.58], [-10.831, 3.036, 7.58], [-12.97, 4.604, 7.616], [-6.485, 1.497, 9.624], [-2.158, 1.497, 9.625], [-4.322, 0.015, 9.674], [-17.286, 0.011, 9.705], [-8.651, 0.013, 9.704], [-15.136, 1.531, 9.795], [-10.804, 1.531, 9.796], [-12.969, 6.105, 9.81], [-2.126, 3.134, 11.605], [-6.502, 3.135, 11.603], [-4.315, 4.579, 11.84], [-15.218, 3.134, 11.885], [-10.712, 3.134, 11.888], [-0.059, 4.707, 11.949], [-8.575, 4.704, 11.945], [-12.966, 4.526, 11.981], [-1.962, 1.801, 14.035], [-6.681, 1.8, 14.034], [-10.374, 1.83, 14.3], [-15.571, 1.83, 14.297], [-7.356, 5.025, 14.411], [-1.292, 5.024, 14.413], [-4.322, 5.06, 14.458], [-12.98, 5.112, 14.578], [-8.399, 3.13, 15.608], [-0.239, 3.135, 15.616], [-0.146, 0.575, 15.851], [-8.507, 0.571, 15.851], [-5.726, 3.374, 15.746], [-2.918, 3.373, 15.745], [-5.746, 0.401, 15.891], [-2.899, 0.406, 15.893], [-14.331, 3.399, 15.937], [-11.63, 3.396, 15.941], [-11.605, 0.485, 16.029], [-14.355, 0.486, 16.03], [-15.937, 4.947, 16.956], [-10.02, 4.945, 16.952], [-1.43, 4.856, 17.157], [-7.221, 4.856, 17.154], [-4.321, 4.893, 17.185], [-10.02, 2.026, 17.286], [-15.932, 2.027, 17.298], [-12.981, 4.978, 17.319], [-4.321, 1.96, 17.308], [-7.152, 1.956, 17.383], [-1.492, 1.958, 17.392], [-12.98, 1.978, 17.381], [-2.89, 0.241, 18.597], [-14.608, 0.319, 18.636], [-17.288, 0.245, 18.599], [-8.663, 0.246, 18.579], [-5.751, 0.24, 18.59], [-11.354, 0.327, 18.632], [-11.371, 3.6, 18.824], [-14.592, 3.611, 18.829], [-2.938, 3.594, 18.887], [-17.268, 3.62, 18.889], [-5.696, 3.59, 18.878], [-8.691, 3.613, 18.873], [-10.064, 5.122, 20.337], [-7.194, 1.853, 20.146], [-15.888, 5.123, 20.364], [-12.988, 1.882, 20.099], [-4.323, 5.124, 20.364], [-1.454, 1.856, 20.164], [-7.188, 5.084, 20.258], [-4.318, 1.87, 20.155], [-12.978, 5.097, 20.218], [-10.066, 1.902, 20.177], [-1.462, 5.089, 20.288], [-15.895, 1.902, 20.187], [-5.72, 0.636, 21.888], [-2.882, 3.368, 21.587], [-11.557, 0.647, 21.843], [-8.59, 3.372, 21.573], [0.002, 0.638, 21.908], [-14.376, 3.372, 21.54], [-8.662, 0.634, 21.871], [-5.764, 3.362, 21.571], [-14.417, 0.656, 21.861], [-11.591, 3.38, 21.526], [-2.911, 0.631, 21.904], [-0.059, 3.375, 21.603], [-10.103, 2.142, 23.284], [-7.202, 4.997, 23.084], [-15.85, 2.155, 23.312], [-12.989, 4.995, 23.064], [-4.327, 2.143, 23.337], [-1.445, 4.989, 23.13], [-7.205, 2.122, 23.29], [-4.318, 5.033, 23.221], [-12.974, 2.137, 23.283], [-10.104, 5.037, 23.145], [-1.45, 2.127, 23.325], [-15.864, 5.046, 23.204]]}, "structure_relaxed_in_r2scan": {"lattice_angstrom": [[0.0, 6.115, 0.0], [-17.295, 0.0, 0.0], [7.187, -0.144, 43.357]], "species": ["Ni", "Ni", "Ni", "Ni", "Ni", "Ni", "Ni", "Ni", "Ni", "Ni", "Ni", "Ni", "Ga", "Ga", "Ta", "Ta", "Ta", "Ta", "Ta", "Ta", "Ga", "Ga", "Ga", "Ga", "Ni", "Ni", "Ni", "Ni", "Ni", "Ni", "Ni", "Ni", "Ni", "Ni", "Ni", "Ni", "Zn", "Zn", "Te", "Zn", "Zn", "Te", "Te", "Te", "Te", "Te", "Zn", "Te", "Te", "Zn", "Zn", "Zn", "Te", "Zn", "Zn", "Te", "Te", "Te", "Zn", "Zn", "Te", "Te", "Zn", "Te", "Te", "Zn", "Zn", "Zn", "Te", "Te", "Te", "Te", "Zn", "Zn", "Zn", "Zn", "Te", "Te", "Te", "Te", "Zn", "Zn", "Zn", "Zn", "Te", "Te", "Te", "Te", "Zn", "Zn", "Zn", "Zn", "Te", "Te", "Te", "Te", "Zn", "Zn", "Zn", "Zn", "Te", "Te", "Te", "Te", "Zn", "Zn", "Zn", "Zn", "Te", "Te", "Te", "Te", "Zn", "Zn", "Zn", "Zn", "Zn", "Zn", "Te", "Te", "Te", "Zn", "Zn", "Te", "Te", "Te", "Zn", "Zn", "Zn", "Te", "Te", "Zn", "Zn", "Zn", "Te", "Zn", "Zn", "Te", "Te", "Te", "Te", "Te", "Te", "Te", "Zn", "Zn", "Zn", "Zn", "Ni", "Ni", "Ni", "Ni", "Ni", "Ni", "Ni", "Ni", "Ni", "Ni", "Ni", "Ni", "Ga", "Ga", "Ta", "Ta", "Ga", "Ta", "Ta", "Ta", "Ta", "Ga", "Ga", "Ga", "Ni", "Ni", "Ni", "Ni", "Ni", "Ni", "Ni", "Ni", "Ni", "Ni", "Ni", "Ni", "Ta", "Ta", "Ta", "Ta", "Ta", "Ta", "Ga", "Ga", "Ga", "Ga", "Ga", "Ga", "Ni", "Ni", "Ni", "Ni", "Ni", "Ni", "Ni", "Ni", "Ni", "Ni", "Ni", "Ni", "Ta", "Ta", "Ta", "Ta", "Ta", "Ta", "Ga", "Ga", "Ga", "Ga", "Ga", "Ga"], "cartesian_positions_angstrom": [[-4.304, 0.484, -18.795], [-12.963, 0.475, -18.779], [-15.817, 0.459, -18.853], [-1.449, 0.473, -18.832], [-12.961, 3.577, -18.74], [-4.311, 3.585, -18.752], [-15.825, 3.6, -18.808], [-1.44, 3.594, -18.79], [-10.055, 0.47, -18.732], [-7.208, 0.466, -18.777], [-7.205, 3.593, -18.737], [-10.055, 3.583, -18.699], [-5.74, 2.023, -17.375], [-11.531, 2.018, -17.362], [-8.622, 2.019, -17.326], [-17.281, 5.101, -17.363], [-2.845, 2.02, -17.324], [-14.429, 2.015, -17.324], [-5.731, 5.099, -17.309], [-11.537, 5.093, -17.303], [-14.407, 5.096, -17.275], [-2.868, 5.101, -17.272], [-17.279, 2.029, -17.364], [-8.623, 5.094, -17.228], [-1.416, 3.534, -16.003], [-10.151, 3.52, -15.925], [-15.855, 3.535, -16.002], [-7.106, 3.521, -15.919], [-1.37, 0.524, -15.985], [-10.147, 0.532, -15.894], [-7.104, 0.534, -15.879], [-15.9, 0.519, -15.98], [-4.306, 3.495, -15.929], [-12.974, 3.495, -15.935], [-12.965, 0.561, -15.925], [-4.319, 0.572, -15.922], [-2.768, 2.053, -14.555], [-14.5, 2.05, -14.559], [-8.635, 2.072, -14.444], [-11.668, 2.048, -14.474], [-5.605, 2.056, -14.454], [-11.642, 5.067, -14.312], [-5.608, 5.068, -14.291], [-17.286, 5.001, -14.41], [-2.207, 1.478, -12.001], [-15.099, 1.496, -12.003], [-17.297, 6.135, -11.98], [-10.94, 1.676, -11.775], [-6.341, 1.674, -11.762], [-8.64, 0.504, -11.463], [-4.366, -0.019, -11.786], [-12.945, 0.045, -11.688], [-17.299, 4.552, -9.841], [-2.145, 2.98, -9.809], [-15.164, 2.985, -9.802], [-8.644, 4.634, -9.738], [-4.258, 4.569, -9.684], [-13.036, 4.558, -9.664], [-6.437, 3.157, -9.611], [-10.842, 3.157, -9.618], [-15.173, 1.524, -7.589], [-2.124, 1.527, -7.59], [-17.298, 6.044, -7.62], [-6.478, 1.526, -7.546], [-10.813, 1.526, -7.549], [-8.646, 6.123, -7.544], [-4.284, 0.027, -7.549], [-13.008, 0.031, -7.541], [-12.971, 4.586, -5.405], [-8.647, 4.586, -5.405], [-4.324, 4.586, -5.405], [0.0, 4.586, -5.405], [-10.809, 3.057, -5.405], [-6.486, 3.057, -5.405], [-2.162, 3.057, -5.405], [-15.133, 3.057, -5.405], [-10.809, 1.529, -3.243], [-6.486, 1.529, -3.243], [-2.162, 1.529, -3.243], [-15.133, 1.529, -3.243], [-8.647, 0.0, -3.243], [-4.324, 0.0, -3.243], [0.0, 0.0, -3.243], [-12.971, 0.0, -3.243], [-8.647, 4.586, -1.081], [-4.324, 4.586, -1.081], [0.0, 4.586, -1.081], [-12.971, 4.586, -1.081], [-6.486, 3.057, -1.081], [-2.162, 3.057, -1.081], [-15.133, 3.057, -1.081], [-10.809, 3.057, -1.081], [-6.486, 1.529, 1.081], [-2.162, 1.529, 1.081], [-15.133, 1.529, 1.081], [-10.809, 1.529, 1.081], [-4.324, 0.0, 1.081], [0.0, 0.0, 1.081], [-12.971, 0.0, 1.081], [-8.647, 0.0, 1.081], [-4.324, 4.586, 3.243], [0.0, 4.586, 3.243], [-12.971, 4.586, 3.243], [-8.647, 4.586, 3.243], [-2.162, 3.057, 3.243], [-15.133, 3.057, 3.243], [-10.809, 3.057, 3.243], [-6.486, 3.057, 3.243], [-2.162, 1.529, 5.405], [-15.133, 1.529, 5.405], [-10.809, 1.529, 5.405], [-6.486, 1.529, 5.405], [0.0, 0.0, 5.405], [-12.971, 0.0, 5.405], [-8.647, 0.0, 5.405], [-4.324, 0.0, 5.405], [-2.145, 3.09, 7.522], [-6.502, 3.09, 7.522], [-4.323, 4.579, 7.543], [-17.269, 4.586, 7.57], [-8.673, 4.586, 7.57], [-15.109, 3.043, 7.593], [-10.832, 3.043, 7.593], [-12.971, 4.613, 7.611], [-6.486, 1.501, 9.618], [-2.159, 1.5, 9.619], [-4.323, 0.018, 9.679], [-17.29, 0.012, 9.729], [-8.65, 0.013, 9.729], [-15.144, 1.55, 9.795], [-10.797, 1.55, 9.795], [-12.97, 6.14, 9.816], [-2.147, 3.112, 11.637], [-6.496, 3.11, 11.638], [-4.322, 4.579, 11.81], [-15.221, 3.154, 11.917], [-10.72, 3.153, 11.919], [-0.084, 4.701, 11.949], [-8.562, 4.7, 11.947], [-12.97, 4.563, 11.962], [-2.009, 1.862, 14.084], [-6.638, 1.863, 14.081], [-10.413, 1.842, 14.284], [-15.531, 1.845, 14.284], [-7.315, 4.983, 14.371], [-1.345, 4.983, 14.368], [-4.328, 4.954, 14.46], [-12.975, 5.004, 14.565], [-8.436, 3.128, 15.559], [-0.214, 3.135, 15.561], [-0.082, 0.453, 15.803], [-8.578, 0.446, 15.814], [-5.803, 3.445, 15.799], [-2.852, 3.443, 15.8], [-5.818, 0.261, 15.817], [-2.84, 0.264, 15.817], [-14.362, 3.41, 15.961], [-11.591, 3.404, 15.963], [-11.573, 0.387, 15.987], [-14.381, 0.381, 15.984], [-15.893, 4.93, 17.135], [-10.064, 4.929, 17.14], [-1.372, 4.874, 17.176], [-7.286, 4.869, 17.179], [-4.328, 4.916, 17.19], [-10.026, 1.95, 17.235], [-15.925, 1.947, 17.234], [-12.975, 4.961, 17.325], [-4.33, 1.862, 17.103], [-7.199, 1.884, 17.314], [-1.458, 1.885, 17.311], [-12.981, 1.895, 17.317], [-2.873, 0.308, 18.574], [-14.541, 0.394, 18.673], [-17.311, 0.319, 18.668], [-8.645, 0.318, 18.672], [-5.783, 0.304, 18.574], [-11.416, 0.407, 18.675], [-11.466, 3.401, 18.732], [-14.498, 3.414, 18.727], [-2.907, 3.416, 18.639], [-17.318, 3.442, 18.793], [-5.745, 3.419, 18.642], [-8.636, 3.441, 18.802], [-10.077, 4.962, 20.183], [-7.182, 1.854, 20.178], [-15.886, 4.964, 20.19], [-12.984, 1.872, 20.145], [-4.325, 4.951, 20.135], [-1.472, 1.857, 20.177], [-7.175, 4.96, 20.171], [-4.325, 1.848, 20.074], [-12.982, 4.974, 20.163], [-10.068, 1.873, 20.19], [-1.479, 4.958, 20.166], [-15.891, 1.873, 20.18], [-5.702, 0.364, 21.661], [-2.926, 3.394, 21.59], [-11.555, 0.383, 21.646], [-8.615, 3.388, 21.621], [-0.023, 0.379, 21.688], [-14.4, 3.39, 21.59], [-8.64, 0.376, 21.686], [-5.718, 3.386, 21.59], [-14.419, 0.387, 21.653], [-11.569, 3.393, 21.594], [-2.934, 0.358, 21.653], [-0.043, 3.39, 21.62], [-10.094, 1.899, 23.109], [-7.176, 4.927, 23.081], [-15.871, 1.902, 23.11], [-12.99, 4.934, 23.082], [-4.315, 1.893, 23.118], [-1.47, 4.927, 23.098], [-7.182, 1.893, 23.111], [-4.317, 4.916, 23.124], [-12.988, 1.902, 23.106], [-10.099, 4.925, 23.07], [-1.465, 1.892, 23.129], [-15.868, 4.925, 23.1]]}}, {"contact_face": "(100)", "contact_strains_percent": [3.2, -2.7], "area_angstrom2": 105.8, "formula": "Ga24Ni60Ta24Te52Zn51", "electron_barrier_eV": 0.92, "hole_barrier_eV": 1.04, "interface_energy_J_per_m2": 1.17, "rough_electron_barriers_at_the_semiconductors_upper_and_lower_faces_from_the_field_in_its_middle_eV": [0.81, 1.02], "k_mesh": [4, 2, 1], "largest_force_eV_per_angstrom": 0.057, "relaxation_settled": true, "thickest_mixed_layer_angstrom": 0.0, "contact_atoms": 108, "contact_atoms_over_3.6_angstrom_from_the_semiconductors": 67, "structure_from_the_learned_potential": {"lattice_angstrom": [[8.647, 0.0, 0.0], [0.0, 12.229, 0.0], [2.217, -5.737, 41.072]], "species": ["Ni", "Ni", "Ni", "Ni", "Ni", "Ni", "Ni", "Ni", "Ni", "Ni", "Ni", "Ni", "Ta", "Ta", "Ga", "Ga", "Ga", "Ta", "Ta", "Ga", "Ta", "Ta", "Ga", "Ga", "Ni", "Ni", "Ni", "Ni", "Ni", "Ni", "Ni", "Ni", "Ni", "Ni", "Ni", "Ni", "Zn", "Zn", "Te", "Te", "Te", "Zn", "Te", "Te", "Te", "Zn", "Zn", "Te", "Te", "Zn", "Zn", "Zn", "Zn", "Te", "Te", "Te", "Te", "Zn", "Zn", "Te", "Te", "Te", "Te", "Zn", "Zn", "Zn", "Zn", "Te", "Te", "Te", "Te", "Zn", "Zn", "Zn", "Zn", "Te", "Te", "Te", "Te", "Zn", "Zn", "Zn", "Zn", "Te", "Te", "Te", "Te", "Zn", "Zn", "Zn", "Zn", "Te", "Te", "Te", "Te", "Zn", "Zn", "Zn", "Zn", "Te", "Te", "Te", "Te", "Zn", "Zn", "Zn", "Zn", "Zn", "Zn", "Te", "Te", "Zn", "Zn", "Te", "Te", "Zn", "Zn", "Te", "Te", "Zn", "Zn", "Te", "Te", "Zn", "Zn", "Zn", "Zn", "Te", "Te", "Te", "Te", "Te", "Te", "Te", "Te", "Zn", "Zn", "Zn", "Zn", "Ni", "Ni", "Ni", "Ni", "Ni", "Ni", "Ni", "Ni", "Ni", "Ni", "Ni", "Ni", "Ta", "Ta", "Ta", "Ta", "Ga", "Ga", "Ga", "Ga", "Ta", "Ta", "Ga", "Ga", "Ni", "Ni", "Ni", "Ni", "Ni", "Ni", "Ni", "Ni", "Ni", "Ni", "Ni", "Ni", "Ta", "Ta", "Ta", "Ta", "Ta", "Ta", "Ga", "Ga", "Ga", "Ga", "Ga", "Ga", "Ni", "Ni", "Ni", "Ni", "Ni", "Ni", "Ni", "Ni", "Ni", "Ni", "Ni", "Ni", "Ta", "Ta", "Ta", "Ta", "Ta", "Ta", "Ga", "Ga", "Ga", "Ga", "Ga", "Ga"], "cartesian_positions_angstrom": [[0.784, 5.061, -16.64], [5.11, 5.074, -16.628], [4.565, 1.007, -16.354], [4.554, 9.123, -16.356], [0.184, 0.998, -16.307], [0.191, 9.125, -16.327], [7.249, 11.19, -16.706], [3.003, 11.189, -16.784], [6.867, 2.882, -16.531], [2.563, 2.892, -16.532], [2.564, 7.231, -16.532], [6.867, 7.228, -16.528], [7.187, 5.043, -15.15], [2.868, 5.051, -15.147], [0.504, 7.077, -15.06], [4.595, 11.193, -14.9], [4.815, 3.016, -15.014], [2.384, 9.381, -15.077], [6.72, 9.321, -15.022], [0.499, 3.035, -15.029], [2.392, 0.764, -15.064], [6.73, 0.821, -14.99], [4.81, 7.119, -15.018], [0.191, 11.183, -14.73], [5.126, 5.068, -13.828], [0.8, 5.062, -13.819], [7.009, 7.078, -13.839], [2.672, 7.12, -13.854], [2.674, 2.971, -13.829], [6.991, 3.012, -13.794], [0.205, 9.019, -13.633], [0.228, 1.1, -13.581], [4.49, 9.16, -13.579], [4.519, 1.015, -13.556], [2.294, 11.172, -13.355], [6.516, 11.167, -13.335], [7.319, 5.082, -12.379], [2.992, 5.076, -12.402], [6.694, 8.846, -12.11], [2.297, 8.848, -12.112], [2.31, 1.245, -12.022], [4.395, 11.268, -12.017], [6.73, 1.217, -12.01], [8.608, 4.539, -9.945], [4.284, 4.545, -9.953], [6.46, 2.997, -9.775], [2.144, 2.999, -9.762], [0.095, 10.964, -9.716], [4.417, 10.743, -9.475], [2.136, 9.439, -9.363], [6.702, 9.442, -9.357], [4.303, 6.024, -7.655], [8.626, 6.009, -7.643], [2.143, 7.555, -7.579], [6.488, 7.559, -7.583], [6.501, 1.582, -7.564], [2.144, 1.58, -7.56], [0.006, 0.029, -7.502], [4.329, 0.144, -7.432], [0.0, 10.701, -5.405], [0.0, 4.586, -5.405], [4.324, 10.701, -5.405], [4.324, 4.586, -5.405], [2.162, 3.057, -5.405], [2.162, 9.172, -5.405], [6.486, 3.057, -5.405], [6.486, 9.172, -5.405], [2.162, 1.529, -3.243], [2.162, 7.643, -3.243], [6.486, 1.529, -3.243], [6.486, 7.643, -3.243], [4.324, 6.115, -3.243], [4.324, 0.0, -3.243], [0.0, 6.115, -3.243], [0.0, 0.0, -3.243], [4.324, 4.586, -1.081], [4.324, 10.701, -1.081], [0.0, 4.586, -1.081], [0.0, 10.701, -1.081], [6.486, 9.172, -1.081], [6.486, 3.057, -1.081], [2.162, 9.172, -1.081], [2.162, 3.057, -1.081], [6.486, 7.643, 1.081], [6.486, 1.529, 1.081], [2.162, 7.643, 1.081], [2.162, 1.529, 1.081], [0.0, 0.0, 1.081], [0.0, 6.115, 1.081], [4.324, 0.0, 1.081], [4.324, 6.115, 1.081], [0.0, 10.701, 3.243], [0.0, 4.586, 3.243], [4.324, 10.701, 3.243], [4.324, 4.586, 3.243], [2.162, 3.057, 3.243], [2.162, 9.172, 3.243], [6.486, 3.057, 3.243], [6.486, 9.172, 3.243], [2.162, 1.529, 5.405], [2.162, 7.643, 5.405], [6.486, 1.529, 5.405], [6.486, 7.643, 5.405], [4.324, 6.115, 5.405], [4.324, 0.0, 5.405], [0.0, 6.115, 5.405], [0.0, 0.0, 5.405], [6.489, 3.076, 7.537], [2.165, 3.076, 7.537], [4.323, 10.684, 7.566], [0.0, 10.684, 7.566], [6.488, 9.152, 7.562], [2.164, 9.15, 7.563], [0.003, 4.592, 7.579], [4.327, 4.592, 7.579], [8.641, 0.036, 9.663], [4.318, 0.036, 9.663], [2.151, 1.532, 9.703], [6.474, 1.533, 9.704], [0.006, 6.091, 9.751], [4.33, 6.092, 9.75], [6.498, 7.614, 9.738], [2.174, 7.614, 9.741], [6.507, 9.256, 11.771], [2.183, 9.256, 11.773], [2.192, 3.058, 11.821], [6.516, 3.058, 11.821], [4.352, 10.762, 11.83], [0.028, 10.762, 11.83], [0.007, 4.57, 11.961], [4.33, 4.57, 11.959], [6.201, 8.004, 14.107], [1.877, 8.005, 14.11], [6.821, 1.533, 14.208], [2.497, 1.533, 14.208], [0.484, 11.471, 14.322], [4.81, 11.47, 14.322], [7.592, 5.284, 14.364], [3.268, 5.281, 14.362], [3.958, 7.433, 15.327], [8.28, 7.434, 15.329], [7.026, 11.493, 15.73], [2.702, 11.487, 15.727], [4.669, 1.371, 15.744], [0.345, 1.373, 15.745], [0.887, 9.564, 15.79], [5.211, 9.563, 15.788], [1.011, 5.438, 15.84], [5.338, 5.439, 15.837], [7.054, 3.486, 15.908], [2.728, 3.485, 15.906], [2.998, 9.32, 16.986], [7.321, 9.325, 16.987], [7.401, 5.63, 17.116], [3.078, 5.634, 17.11], [0.613, 3.449, 17.127], [4.937, 3.451, 17.124], [0.58, 11.547, 17.082], [4.904, 11.545, 17.079], [2.564, 1.345, 17.163], [6.888, 1.351, 17.166], [5.149, 7.461, 17.356], [0.82, 7.461, 17.36], [2.892, 11.412, 18.534], [7.21, 11.419, 18.529], [7.202, 3.469, 18.599], [2.863, 3.465, 18.58], [0.866, 9.623, 18.53], [5.189, 9.625, 18.528], [7.134, 7.535, 18.823], [2.802, 7.535, 18.822], [0.343, 1.337, 18.446], [4.662, 1.329, 18.442], [5.314, 5.387, 18.752], [0.983, 5.386, 18.745], [0.687, 11.587, 20.107], [0.675, 7.558, 20.162], [0.716, 3.289, 20.08], [5.005, 11.588, 20.11], [4.991, 7.565, 20.147], [5.024, 3.275, 20.06], [7.067, 1.293, 20.08], [7.135, 9.6, 20.147], [7.415, 5.427, 20.098], [2.742, 1.304, 20.09], [2.801, 9.589, 20.158], [3.089, 5.421, 20.081], [2.98, 11.557, 21.696], [2.837, 7.416, 21.491], [2.875, 3.454, 21.49], [7.313, 11.564, 21.69], [7.145, 7.454, 21.472], [7.176, 3.412, 21.443], [0.414, 1.344, 21.715], [0.434, 9.583, 21.723], [1.008, 5.406, 21.539], [4.729, 1.348, 21.721], [4.754, 9.584, 21.717], [5.268, 5.396, 21.52], [6.973, 9.446, 23.085], [7.307, 5.432, 23.066], [6.97, 1.449, 23.071], [2.652, 9.422, 23.095], [2.966, 5.448, 23.194], [2.643, 1.454, 23.076], [5.085, 11.564, 23.103], [4.925, 7.464, 22.981], [4.916, 3.421, 22.996], [0.762, 11.56, 23.105], [0.584, 7.459, 23.0], [0.586, 3.423, 23.006]]}, "structure_relaxed_in_r2scan": {"lattice_angstrom": [[8.647, 0.0, 0.0], [0.0, 12.229, 0.0], [2.238, -5.717, 41.084]], "species": ["Ni", "Ni", "Ni", "Ni", "Ni", "Ni", "Ni", "Ni", "Ni", "Ni", "Ni", "Ni", "Ta", "Ta", "Ga", "Ga", "Ga", "Ta", "Ta", "Ga", "Ta", "Ta", "Ga", "Ga", "Ni", "Ni", "Ni", "Ni", "Ni", "Ni", "Ni", "Ni", "Ni", "Ni", "Ni", "Ni", "Zn", "Zn", "Te", "Te", "Te", "Zn", "Te", "Te", "Te", "Zn", "Zn", "Te", "Te", "Zn", "Zn", "Zn", "Zn", "Te", "Te", "Te", "Te", "Zn", "Zn", "Te", "Te", "Te", "Te", "Zn", "Zn", "Zn", "Zn", "Te", "Te", "Te", "Te", "Zn", "Zn", "Zn", "Zn", "Te", "Te", "Te", "Te", "Zn", "Zn", "Zn", "Zn", "Te", "Te", "Te", "Te", "Zn", "Zn", "Zn", "Zn", "Te", "Te", "Te", "Te", "Zn", "Zn", "Zn", "Zn", "Te", "Te", "Te", "Te", "Zn", "Zn", "Zn", "Zn", "Zn", "Zn", "Te", "Te", "Zn", "Zn", "Te", "Te", "Zn", "Zn", "Te", "Te", "Zn", "Zn", "Te", "Te", "Zn", "Zn", "Zn", "Zn", "Te", "Te", "Te", "Te", "Te", "Te", "Te", "Te", "Zn", "Zn", "Zn", "Zn", "Ni", "Ni", "Ni", "Ni", "Ni", "Ni", "Ni", "Ni", "Ni", "Ni", "Ni", "Ni", "Ta", "Ta", "Ta", "Ta", "Ga", "Ga", "Ga", "Ga", "Ta", "Ta", "Ga", "Ga", "Ni", "Ni", "Ni", "Ni", "Ni", "Ni", "Ni", "Ni", "Ni", "Ni", "Ni", "Ni", "Ta", "Ta", "Ta", "Ta", "Ta", "Ta", "Ga", "Ga", "Ga", "Ga", "Ga", "Ga", "Ni", "Ni", "Ni", "Ni", "Ni", "Ni", "Ni", "Ni", "Ni", "Ni", "Ni", "Ni", "Ta", "Ta", "Ta", "Ta", "Ta", "Ta", "Ga", "Ga", "Ga", "Ga", "Ga", "Ga"], "cartesian_positions_angstrom": [[0.816, 5.06, -16.612], [5.126, 5.069, -16.592], [4.633, 0.983, -16.393], [4.6, 9.131, -16.36], [0.278, 0.957, -16.35], [0.257, 9.144, -16.339], [7.275, 11.178, -16.712], [2.976, 11.178, -16.759], [7.064, 2.904, -16.532], [2.759, 2.928, -16.541], [2.617, 7.189, -16.53], [6.917, 7.196, -16.524], [7.247, 5.038, -15.144], [2.921, 5.047, -15.135], [0.543, 7.075, -15.054], [4.654, 11.201, -14.929], [4.924, 3.007, -15.029], [2.44, 9.32, -15.069], [6.77, 9.312, -15.042], [0.609, 3.026, -15.049], [2.476, 0.824, -15.061], [6.81, 0.83, -15.021], [4.852, 7.116, -15.005], [0.292, 11.188, -14.767], [5.178, 5.056, -13.818], [0.849, 5.049, -13.795], [7.038, 7.066, -13.829], [2.697, 7.086, -13.823], [2.768, 2.988, -13.809], [7.079, 3.004, -13.796], [0.248, 9.039, -13.653], [0.308, 1.084, -13.602], [4.543, 9.182, -13.59], [4.607, 0.995, -13.554], [2.422, 11.164, -13.384], [6.572, 11.167, -13.35], [7.387, 5.07, -12.389], [3.074, 5.068, -12.392], [6.749, 8.879, -12.125], [2.356, 8.883, -12.12], [2.403, 1.208, -12.016], [4.483, 11.258, -12.015], [6.822, 1.186, -12.008], [8.573, 4.549, -9.965], [4.254, 4.562, -9.964], [6.428, 2.975, -9.852], [2.121, 2.999, -9.812], [0.137, 10.936, -9.679], [4.464, 10.726, -9.455], [2.189, 9.427, -9.354], [6.739, 9.418, -9.352], [4.295, 6.017, -7.674], [8.617, 5.99, -7.669], [2.137, 7.542, -7.564], [6.493, 7.543, -7.564], [6.504, 1.6, -7.575], [2.147, 1.594, -7.566], [0.008, 0.043, -7.505], [4.336, 0.157, -7.451], [0.0, 10.701, -5.405], [0.0, 4.586, -5.405], [4.324, 10.701, -5.405], [4.324, 4.586, -5.405], [2.162, 3.057, -5.405], [2.162, 9.172, -5.405], [6.486, 3.057, -5.405], [6.486, 9.172, -5.405], [2.162, 1.529, -3.243], [2.162, 7.643, -3.243], [6.486, 1.529, -3.243], [6.486, 7.643, -3.243], [4.324, 6.115, -3.243], [4.324, 0.0, -3.243], [0.0, 6.115, -3.243], [0.0, 0.0, -3.243], [4.324, 4.586, -1.081], [4.324, 10.701, -1.081], [0.0, 4.586, -1.081], [0.0, 10.701, -1.081], [6.486, 9.172, -1.081], [6.486, 3.057, -1.081], [2.162, 9.172, -1.081], [2.162, 3.057, -1.081], [6.486, 7.643, 1.081], [6.486, 1.529, 1.081], [2.162, 7.643, 1.081], [2.162, 1.529, 1.081], [0.0, 0.0, 1.081], [0.0, 6.115, 1.081], [4.324, 0.0, 1.081], [4.324, 6.115, 1.081], [0.0, 10.701, 3.243], [0.0, 4.586, 3.243], [4.324, 10.701, 3.243], [4.324, 4.586, 3.243], [2.162, 3.057, 3.243], [2.162, 9.172, 3.243], [6.486, 3.057, 3.243], [6.486, 9.172, 3.243], [2.162, 1.529, 5.405], [2.162, 7.643, 5.405], [6.486, 1.529, 5.405], [6.486, 7.643, 5.405], [4.324, 6.115, 5.405], [4.324, 0.0, 5.405], [0.0, 6.115, 5.405], [0.0, 0.0, 5.405], [6.489, 3.086, 7.544], [2.165, 3.087, 7.544], [4.314, 10.684, 7.562], [-0.011, 10.684, 7.562], [6.477, 9.15, 7.578], [2.153, 9.151, 7.578], [0.004, 4.602, 7.58], [4.328, 4.601, 7.579], [8.63, 0.032, 9.68], [4.306, 0.032, 9.681], [2.138, 1.535, 9.692], [6.462, 1.534, 9.692], [-0.006, 6.102, 9.774], [4.318, 6.101, 9.772], [6.489, 7.624, 9.75], [2.167, 7.623, 9.749], [6.548, 9.269, 11.815], [2.224, 9.266, 11.815], [2.14, 3.075, 11.806], [6.465, 3.076, 11.805], [4.383, 10.779, 11.844], [0.06, 10.78, 11.842], [-0.046, 4.575, 11.97], [4.278, 4.573, 11.968], [6.178, 8.018, 14.118], [1.852, 8.02, 14.123], [6.851, 1.532, 14.21], [2.526, 1.536, 14.211], [0.511, 11.477, 14.362], [4.836, 11.474, 14.364], [7.6, 5.278, 14.382], [3.282, 5.272, 14.38], [3.941, 7.425, 15.332], [8.266, 7.428, 15.336], [7.058, 11.513, 15.744], [2.73, 11.518, 15.74], [4.675, 1.414, 15.734], [0.354, 1.414, 15.735], [0.87, 9.581, 15.799], [5.198, 9.575, 15.799], [1.041, 5.452, 15.829], [5.357, 5.447, 15.837], [7.051, 3.49, 15.913], [2.732, 3.489, 15.915], [2.985, 9.344, 16.998], [7.31, 9.342, 17.002], [7.417, 5.647, 17.119], [3.091, 5.647, 17.119], [0.625, 3.465, 17.136], [4.946, 3.46, 17.14], [0.604, 11.55, 17.111], [4.926, 11.552, 17.104], [2.583, 1.36, 17.176], [6.906, 1.362, 17.171], [5.107, 7.484, 17.367], [0.782, 7.485, 17.374], [2.898, 11.457, 18.538], [7.216, 11.46, 18.538], [7.221, 3.469, 18.593], [2.893, 3.466, 18.592], [0.886, 9.614, 18.588], [5.197, 9.615, 18.575], [7.072, 7.543, 18.803], [2.746, 7.548, 18.799], [0.367, 1.356, 18.465], [4.696, 1.348, 18.473], [5.268, 5.398, 18.724], [0.933, 5.394, 18.73], [0.706, 11.622, 20.086], [0.635, 7.528, 20.162], [0.717, 3.315, 20.08], [5.025, 11.612, 20.089], [4.959, 7.538, 20.152], [5.039, 3.318, 20.07], [7.084, 1.318, 20.089], [7.221, 9.601, 20.136], [7.35, 5.442, 20.112], [2.766, 1.317, 20.099], [2.897, 9.6, 20.147], [3.033, 5.443, 20.103], [2.968, 11.558, 21.69], [2.763, 7.472, 21.506], [2.901, 3.422, 21.466], [7.29, 11.568, 21.663], [7.074, 7.482, 21.514], [7.218, 3.413, 21.462], [0.472, 1.36, 21.72], [0.72, 9.595, 21.645], [0.944, 5.398, 21.539], [4.791, 1.361, 21.714], [5.039, 9.59, 21.662], [5.246, 5.409, 21.54], [7.173, 9.475, 23.1], [7.302, 5.438, 23.087], [7.042, 1.451, 23.099], [2.841, 9.454, 23.113], [2.964, 5.442, 23.124], [2.714, 1.456, 23.102], [5.12, 11.567, 23.095], [4.957, 7.486, 23.013], [4.957, 3.425, 23.03], [0.786, 11.562, 23.098], [0.636, 7.478, 23.015], [0.633, 3.43, 23.038]]}}, {"contact_face": "(110)", "contact_strains_percent": [3.2, 3.2], "area_angstrom2": 79.3, "formula": "Ga21Ni42Ta21Te40Zn37", "electron_barrier_eV": 0.95, "hole_barrier_eV": 1.01, "interface_energy_J_per_m2": 1.18, "rough_electron_barriers_at_the_semiconductors_upper_and_lower_faces_from_the_field_in_its_middle_eV": [0.88, 1.02], "k_mesh": [4, 4, 1], "largest_force_eV_per_angstrom": 0.107, "relaxation_settled": true, "thickest_mixed_layer_angstrom": 0.0, "contact_atoms": 84, "contact_atoms_over_3.6_angstrom_from_the_semiconductors": 61, "structure_from_the_learned_potential": {"lattice_angstrom": [[4.324, 6.115, 0.0], [-8.647, 6.115, 0.0], [-1.62, 3.351, 42.657]], "species": ["Ni", "Ta", "Ni", "Ta", "Ga", "Ga", "Ga", "Ta", "Ni", "Ni", "Ni", "Ni", "Ni", "Ni", "Ni", "Ga", "Ga", "Ga", "Ta", "Ta", "Ni", "Ni", "Ta", "Ni", "Zn", "Te", "Zn", "Te", "Te", "Te", "Te", "Te", "Zn", "Zn", "Zn", "Zn", "Te", "Te", "Te", "Zn", "Zn", "Te", "Te", "Te", "Zn", "Zn", "Zn", "Te", "Te", "Te", "Zn", "Zn", "Zn", "Te", "Te", "Te", "Zn", "Zn", "Zn", "Te", "Te", "Te", "Zn", "Zn", "Zn", "Te", "Te", "Te", "Zn", "Zn", "Zn", "Te", "Te", "Te", "Zn", "Zn", "Zn", "Te", "Zn", "Zn", "Zn", "Te", "Te", "Zn", "Te", "Te", "Zn", "Te", "Zn", "Zn", "Te", "Zn", "Zn", "Te", "Te", "Te", "Te", "Zn", "Te", "Zn", "Te", "Ta", "Ta", "Ta", "Ni", "Ni", "Ni", "Ga", "Ni", "Ni", "Ga", "Ga", "Ni", "Ni", "Ni", "Ni", "Ni", "Ni", "Ni", "Ga", "Ga", "Ga", "Ta", "Ta", "Ta", "Ni", "Ni", "Ni", "Ta", "Ta", "Ta", "Ga", "Ga", "Ga", "Ni", "Ni", "Ni", "Ni", "Ni", "Ni", "Ta", "Ta", "Ta", "Ga", "Ga", "Ga", "Ni", "Ni", "Ni", "Ni", "Ni", "Ni", "Ta", "Ta", "Ta", "Ga", "Ga", "Ga", "Ni", "Ni", "Ni"], "cartesian_positions_angstrom": [[-7.432, 5.68, -16.289], [-2.32, 5.16, -16.093], [-0.046, 3.715, -16.223], [-3.742, 9.162, -16.044], [0.71, 6.231, -16.158], [-5.423, 4.031, -16.195], [-6.627, 8.169, -16.197], [-0.858, 1.058, -15.837], [-3.214, 2.687, -16.048], [-4.608, 6.517, -16.149], [2.631, 4.552, -15.908], [-1.502, 7.624, -15.8], [-0.613, 5.553, -14.325], [-4.06, 4.615, -14.35], [-5.228, 8.628, -14.193], [-1.649, 3.302, -14.159], [-3.279, 7.034, -14.102], [-4.382, 11.082, -14.026], [-6.214, 6.15, -14.16], [1.13, 3.701, -14.046], [1.933, 6.099, -13.922], [-2.182, 9.528, -13.966], [0.017, 8.097, -13.889], [-0.175, 1.341, -13.456], [-5.12, 4.503, -12.205], [-6.668, 7.978, -12.06], [0.202, 5.631, -12.079], [-2.2, 1.648, -11.893], [-1.916, 7.735, -11.805], [-4.315, 10.838, -9.935], [0.041, 4.58, -9.694], [-4.316, 4.625, -9.694], [-2.166, 3.133, -9.581], [-6.346, 9.273, -9.587], [-2.24, 9.315, -9.555], [-4.326, 12.122, -7.642], [-6.517, 7.629, -7.568], [2.179, 7.613, -7.555], [-2.165, 7.642, -7.551], [0.001, 6.141, -7.53], [-4.345, 6.181, -7.499], [-4.324, 4.586, -5.405], [-4.324, 10.701, -5.405], [0.0, 4.586, -5.405], [-2.162, 9.172, -5.405], [-6.486, 9.172, -5.405], [-2.162, 3.057, -5.405], [-2.162, 7.643, -3.243], [-6.486, 7.643, -3.243], [-2.162, 1.529, -3.243], [-4.324, 6.115, -3.243], [-8.647, 6.115, -3.243], [0.0, 6.115, -3.243], [-4.324, 4.586, -1.081], [-4.324, 10.701, -1.081], [0.0, 4.586, -1.081], [-2.162, 9.172, -1.081], [-6.486, 9.172, -1.081], [-2.162, 3.057, -1.081], [-2.162, 7.643, 1.081], [-6.486, 7.643, 1.081], [-2.162, 1.529, 1.081], [-4.324, 6.115, 1.081], [-8.647, 6.115, 1.081], [0.0, 6.115, 1.081], [-4.324, 4.586, 3.243], [-4.324, 10.701, 3.243], [0.0, 4.586, 3.243], [-2.162, 9.172, 3.243], [-6.486, 9.172, 3.243], [-2.162, 3.057, 3.243], [-2.162, 7.643, 5.405], [-6.486, 7.643, 5.405], [-2.162, 1.529, 5.405], [-4.324, 6.115, 5.405], [-8.647, 6.115, 5.405], [0.0, 6.115, 5.405], [-4.296, 4.562, 7.497], [-2.141, 3.045, 7.54], [-2.147, 9.172, 7.558], [2.133, 3.059, 7.558], [-0.012, 4.604, 7.597], [-4.336, 10.686, 7.615], [-4.263, 6.173, 9.532], [-6.506, 7.554, 9.685], [2.154, 7.639, 9.719], [0.018, 6.114, 9.771], [-2.118, 7.706, 9.784], [4.262, 6.06, 9.806], [-2.093, 9.574, 11.658], [-4.291, 4.888, 11.747], [-2.319, 3.218, 11.717], [-6.456, 9.031, 11.804], [0.064, 4.429, 11.889], [-4.454, 10.718, 12.116], [1.721, 7.771, 13.921], [-6.771, 7.631, 14.428], [0.606, 5.239, 14.375], [-2.071, 5.996, 14.424], [3.514, 5.77, 14.502], [-1.442, 9.69, 14.602], [-0.41, 7.602, 16.146], [-6.26, 5.612, 16.402], [1.202, 3.44, 16.373], [0.19, 0.911, 16.52], [-0.907, 4.893, 16.433], [1.835, 5.922, 16.455], [-1.818, 2.535, 16.427], [-5.326, 8.105, 16.641], [-4.11, 4.071, 16.627], [-4.702, 10.574, 16.693], [-3.387, 6.636, 16.609], [-2.687, 9.103, 16.736], [0.911, 8.136, 18.221], [-1.648, 7.095, 18.293], [-4.826, 5.902, 18.428], [-0.305, 3.034, 18.275], [-3.14, 11.198, 18.537], [2.323, 3.935, 18.589], [-6.911, 7.564, 18.453], [0.35, 5.587, 18.363], [-1.152, 9.587, 18.537], [-2.511, 4.552, 18.451], [3.152, 6.56, 18.563], [-4.027, 8.566, 18.69], [-4.029, 3.969, 20.494], [-5.721, 8.19, 20.568], [1.589, 5.792, 20.462], [-6.075, 5.566, 20.627], [0.834, 3.422, 20.606], [-0.303, 7.603, 20.512], [-4.713, 10.619, 20.438], [-1.866, 2.536, 20.342], [-3.281, 6.565, 20.439], [-1.038, 5.242, 20.417], [-2.388, 9.153, 20.636], [0.499, 0.806, 20.48], [-3.532, 11.219, 22.532], [-0.635, 2.943, 22.635], [-1.979, 7.227, 22.473], [3.083, 6.617, 22.343], [-2.492, 4.643, 22.445], [-4.053, 8.637, 22.489], [0.286, 5.505, 22.578], [-1.049, 9.689, 22.598], [-6.896, 7.518, 22.587], [-4.585, 6.137, 22.684], [2.555, 4.135, 22.464], [1.154, 8.366, 22.472], [1.981, 5.807, 24.512], [-3.883, 4.051, 24.55], [-5.407, 7.843, 24.574], [-0.277, 7.486, 24.427], [-6.237, 5.425, 24.537], [1.072, 3.395, 24.417], [-3.191, 6.463, 24.641], [-4.635, 10.478, 24.632], [-1.97, 2.322, 24.639], [0.163, 0.885, 24.416], [-1.189, 4.808, 24.634], [-2.391, 8.912, 24.527]]}, "structure_relaxed_in_r2scan": {"lattice_angstrom": [[4.324, 6.115, 0.0], [-8.647, 6.115, 0.0], [-1.623, 3.375, 42.692]], "species": ["Ni", "Ta", "Ni", "Ta", "Ga", "Ga", "Ga", "Ta", "Ni", "Ni", "Ni", "Ni", "Ni", "Ni", "Ni", "Ga", "Ga", "Ga", "Ta", "Ta", "Ni", "Ni", "Ta", "Ni", "Zn", "Te", "Zn", "Te", "Te", "Te", "Te", "Te", "Zn", "Zn", "Zn", "Zn", "Te", "Te", "Te", "Zn", "Zn", "Te", "Te", "Te", "Zn", "Zn", "Zn", "Te", "Te", "Te", "Zn", "Zn", "Zn", "Te", "Te", "Te", "Zn", "Zn", "Zn", "Te", "Te", "Te", "Zn", "Zn", "Zn", "Te", "Te", "Te", "Zn", "Zn", "Zn", "Te", "Te", "Te", "Zn", "Zn", "Zn", "Te", "Zn", "Zn", "Zn", "Te", "Te", "Zn", "Te", "Te", "Zn", "Te", "Zn", "Zn", "Te", "Zn", "Zn", "Te", "Te", "Te", "Te", "Zn", "Te", "Zn", "Te", "Ta", "Ta", "Ta", "Ni", "Ni", "Ni", "Ga", "Ni", "Ni", "Ga", "Ga", "Ni", "Ni", "Ni", "Ni", "Ni", "Ni", "Ni", "Ga", "Ga", "Ga", "Ta", "Ta", "Ta", "Ni", "Ni", "Ni", "Ta", "Ta", "Ta", "Ga", "Ga", "Ga", "Ni", "Ni", "Ni", "Ni", "Ni", "Ni", "Ta", "Ta", "Ta", "Ga", "Ga", "Ga", "Ni", "Ni", "Ni", "Ni", "Ni", "Ni", "Ta", "Ta", "Ta", "Ga", "Ga", "Ga", "Ni", "Ni", "Ni"], "cartesian_positions_angstrom": [[-7.515, 5.685, -16.297], [-2.371, 5.198, -16.102], [-0.166, 3.802, -16.241], [-3.721, 9.239, -16.04], [0.675, 6.252, -16.127], [-5.358, 4.141, -16.173], [-6.662, 8.23, -16.198], [-0.871, 1.142, -15.807], [-3.21, 2.732, -16.018], [-4.554, 6.703, -16.046], [2.72, 4.62, -15.948], [-1.483, 7.697, -15.844], [-0.701, 5.614, -14.304], [-4.065, 4.692, -14.288], [-5.212, 8.653, -14.222], [-1.7, 3.371, -14.104], [-3.154, 7.086, -14.076], [-4.44, 11.113, -14.004], [-6.297, 6.197, -14.207], [1.072, 3.669, -14.095], [1.869, 6.132, -13.961], [-2.156, 9.586, -13.948], [-0.008, 8.125, -13.884], [-0.16, 1.433, -13.46], [-5.138, 4.671, -12.175], [-6.589, 8.01, -12.085], [0.23, 5.584, -12.097], [-2.202, 1.64, -11.9], [-1.899, 7.701, -11.752], [-4.294, 10.846, -9.928], [0.047, 4.562, -9.7], [-4.329, 4.627, -9.683], [-2.172, 3.128, -9.616], [-6.326, 9.276, -9.603], [-2.239, 9.308, -9.549], [-4.326, 12.12, -7.656], [-6.52, 7.636, -7.562], [2.186, 7.62, -7.552], [-2.162, 7.631, -7.533], [0.01, 6.132, -7.563], [-4.353, 6.183, -7.512], [-4.324, 4.586, -5.405], [-4.324, 10.701, -5.405], [0.0, 4.586, -5.405], [-2.162, 9.172, -5.405], [-6.486, 9.172, -5.405], [-2.162, 3.057, -5.405], [-2.162, 7.643, -3.243], [-6.486, 7.643, -3.243], [-2.162, 1.529, -3.243], [-4.324, 6.115, -3.243], [-8.647, 6.115, -3.243], [0.0, 6.115, -3.243], [-4.324, 4.586, -1.081], [-4.324, 10.701, -1.081], [0.0, 4.586, -1.081], [-2.162, 9.172, -1.081], [-6.486, 9.172, -1.081], [-2.162, 3.057, -1.081], [-2.162, 7.643, 1.081], [-6.486, 7.643, 1.081], [-2.162, 1.529, 1.081], [-4.324, 6.115, 1.081], [-8.647, 6.115, 1.081], [0.0, 6.115, 1.081], [-4.324, 4.586, 3.243], [-4.324, 10.701, 3.243], [0.0, 4.586, 3.243], [-2.162, 9.172, 3.243], [-6.486, 9.172, 3.243], [-2.162, 3.057, 3.243], [-2.162, 7.643, 5.405], [-6.486, 7.643, 5.405], [-2.162, 1.529, 5.405], [-4.324, 6.115, 5.405], [-8.647, 6.115, 5.405], [0.0, 6.115, 5.405], [-4.3, 4.563, 7.488], [-2.141, 3.038, 7.561], [-2.151, 9.172, 7.575], [2.127, 3.069, 7.565], [-0.017, 4.614, 7.599], [-4.334, 10.692, 7.615], [-4.268, 6.166, 9.535], [-6.515, 7.55, 9.661], [2.156, 7.64, 9.732], [0.017, 6.108, 9.809], [-2.128, 7.705, 9.786], [4.257, 6.044, 9.84], [-2.108, 9.595, 11.648], [-4.298, 4.909, 11.756], [-2.331, 3.225, 11.752], [-6.474, 9.005, 11.811], [0.056, 4.439, 11.906], [-4.462, 10.693, 12.121], [1.734, 7.767, 13.939], [-6.785, 7.641, 14.442], [0.618, 5.219, 14.423], [-2.082, 5.94, 14.469], [3.466, 5.798, 14.513], [-1.402, 9.677, 14.615], [-0.386, 7.562, 16.193], [-6.218, 5.598, 16.408], [1.163, 3.388, 16.432], [0.176, 0.839, 16.506], [-0.908, 4.893, 16.492], [1.827, 5.842, 16.531], [-1.796, 2.485, 16.471], [-5.328, 8.092, 16.643], [-4.024, 4.089, 16.583], [-4.693, 10.538, 16.659], [-3.351, 6.677, 16.622], [-2.663, 9.139, 16.722], [0.952, 8.033, 18.248], [-1.629, 7.051, 18.316], [-4.777, 5.892, 18.436], [-0.296, 2.963, 18.402], [-3.121, 11.081, 18.523], [2.396, 3.956, 18.572], [-6.877, 7.518, 18.468], [0.356, 5.522, 18.463], [-1.08, 9.558, 18.498], [-2.502, 4.511, 18.461], [3.188, 6.523, 18.558], [-4.011, 8.569, 18.655], [-3.988, 4.008, 20.497], [-5.64, 8.163, 20.596], [1.64, 5.921, 20.549], [-6.107, 5.573, 20.594], [0.938, 3.483, 20.594], [-0.341, 7.612, 20.508], [-4.703, 10.641, 20.505], [-1.848, 2.486, 20.41], [-3.268, 6.578, 20.465], [-1.102, 5.199, 20.512], [-2.42, 9.192, 20.601], [0.456, 0.907, 20.495], [-3.38, 11.148, 22.579], [-0.546, 2.981, 22.588], [-1.877, 7.119, 22.516], [3.182, 6.572, 22.462], [-2.539, 4.571, 22.522], [-3.998, 8.613, 22.532], [0.285, 5.533, 22.615], [-1.037, 9.659, 22.6], [-6.916, 7.568, 22.594], [-4.629, 6.134, 22.605], [2.584, 4.084, 22.573], [1.126, 8.217, 22.499], [1.89, 5.926, 24.578], [-3.893, 4.026, 24.637], [-5.429, 7.937, 24.546], [-0.317, 7.55, 24.531], [-6.165, 5.494, 24.569], [1.062, 3.47, 24.527], [-3.255, 6.496, 24.628], [-4.644, 10.573, 24.663], [-1.938, 2.39, 24.589], [0.261, 0.933, 24.514], [-1.196, 4.87, 24.646], [-2.464, 9.009, 24.544]]}}], "notes_on_the_results": {"notes": ["in cell 1 the two interfaces together are rich in the semiconductor's anions, as the search could choose among a face's endings and add atoms; a real contact with fewer to draw on could have another barrier", "the chemical potentials given are in the middle of the range that the two crystals allow; the search could add or remove atoms at those, as if from a reservoir, and the interface energy includes what that gained; had the two crystals been their only source, with pure elements left over, the same cells would give about 1.4 J/m², or less if those elements reacted in turn", "the calculated gap is 0.2 to 0.4 eV narrower than the measured one"]}, "run_times": ["structure search with the learned potential PET-MAD, 4 runs (101 to 220 atoms): 479 to 1,186 s each on 16 vCPUs (AMD EPYC, Intel Xeon).", "r²SCAN relaxation in our DFT code, 2 runs (101 to 161 atoms): 248 to 908 s each on 16 vCPUs (AMD EPYC).", "r²SCAN single point in our DFT code (101 atoms): 525 s on 16 vCPUs (AMD EPYC).", "r²SCAN relaxation in our DFT code, 2 runs (211 to 220 atoms): 751 to 1,086 s each on 60 vCPUs (AMD EPYC).", "r²SCAN single point in our DFT code, 3 runs (161 to 220 atoms): 261 to 296 s each on 60 vCPUs (AMD EPYC)."]}